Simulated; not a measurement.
{"formula": "Y5Sn4", "space_group": "Pnma", "property": "electric field gradients and quadrupole couplings", "method": {"name": "r²SCAN", "program": "dft", "known_error": "In our tests on 74 crystals, 83 quadrupole couplings of various elements lay typically 10% from the measured ones, and within 25% four times in five, though small ones can be far off."}, "notes": ["The gradients are for atoms at rest. Vzz is the tensor's principal value of largest size. A site's number counts its element's sites in the structure's order.", "Spin–orbit coupling is left out, which can move the gradients at and beside Sn. In our tests it moved some heavy elements' by next to nothing, and Bi's in Bi₂Se₃ by over half."], "caution": "Some of these results are doubtful; see the notes after them.", "values": {"sites": {"Y1": {"Vzz_1e21_V_per_m2": 1.35, "asymmetry": 0.27}, "Y2": {"Vzz_1e21_V_per_m2": 4.33, "asymmetry": 0.36}, "Y3": {"Vzz_1e21_V_per_m2": 2.47, "asymmetry": 0.13}, "Sn1": {"Vzz_1e21_V_per_m2": 13.7, "asymmetry": 0.12, "Vzz_axis": "towards a neighbouring Sn"}, "Sn2": {"Vzz_1e21_V_per_m2": 15.4, "asymmetry": 0.19, "Vzz_axis": "towards a neighbouring Sn"}, "Sn3": {"Vzz_1e21_V_per_m2": -7.66, "asymmetry": 0.99}}}, "structure": {"cell": {"a": 8.094, "b": 15.51, "c": 8.15}, "sites": [["Y", "4c", 0.2141, 0.25, 0.0032], ["Y", "8d", 0.0371, 0.1011, 0.6761], ["Y", "8d", 0.1185, 0.6194, 0.84], ["Sn", "4c", 0.0802, 0.25, 0.3788], ["Sn", "4c", 0.3447, 0.25, 0.6444], ["Sn", "8d", 0.2212, 0.0435, 0.0304]], "relaxed_in": "r²SCAN", "starting_structure": "a calculated one from the Materials Project"}, "ground_state": {"method": "r²SCAN", "program": "dft", "energy_above_hull_meV_per_atom": 0, "magnetic_order": "none"}, "notes_on_the_results": {"notes": ["By Löwdin's projections, Sn1's p orbital along the axis of Vzz holds 0.94 electrons, and the two across it 1.14 each on average; Sn2's p orbital along the axis of Vzz holds 0.92 electrons, and the two across it 1.16 each on average; Sn3's p orbital along the axis of Vzz holds 1.15 electrons, and the two across it 1.09 each on average. These counts move charge from anions to cations, so they compare only between sites with like neighbours, and to about 0.03 electron. In our tests such counts followed large changes of a gradient, but not always those of about 10%.", "At Y1, Y2 and Y3, a coarser mesh of k-points may change the gradient by up to a quarter, or by 0.04 × 10²¹ V/m² where it is small.", "Where the asymmetry is near 1, Vzz's sign and axis say little."]}, "run_times": {"this_property": ["r²SCAN single point with electric field gradients, 2 runs (36 atoms): 32 s (75 k-points) and 46 s (100 k-points) on 16 vCPUs (AMD EPYC).", "r²SCAN single point (36 atoms, 100 k-points): 81 s on 16 vCPUs (AMD EPYC).", "Together these used 42 vCPU-minutes."]}}